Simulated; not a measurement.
{"formula": "Hf4MnFe3", "space_group": "P4/mmm", "property": "relaxed structure and formation energy", "method": {"name": "r²SCAN", "program": "our DFT code", "known_error": "On magnetic metals in our tests, it missed measured formation enthalpies by 0.08 eV per atom and volumes by 2% on average. Its competing phases and elements may have used any of our builds. Put on one zero, their energies agreed within 0.13 meV per atom in nine of ten, but about one magnetic run in fifty ended in another state."}, "notes": ["A learned potential took the relaxation's first steps, and DFT finished it. No distortion of lower symmetry was looked for, except any that an order of spins or orbitals brings, so the crystal may be unstable against one.", "The values with spin–orbit coupling rest on a further run, with no atom moved and the spins started along c. All the others leave it out. In our tests on six compounds, our DFT code and VASP differed by 0.01 eV per atom on average in the coupling's effect on the formation energy.", "The hull is built from a list of measured and predicted phases of these elements, in the same method. Most of those were relaxed by a learned potential and then loosely by DFT, which in a few left the potential's cell as it was.", "In our tests the cohesive energies of 22 transition metals missed by 0.4 eV per atom on average, and a compound carries its elements' errors in proportion.", "The states at the Fermi level are averaged over about 0.1 eV.", "A label such as Hf1 counts that element's sites, in the structure's order.", "Our list of phases has no other structure of this formula, so none was compared.", "r²SCAN puts the magnetic metals Cr, Fe and Co too low in energy beside many of their compounds, so one that has been made can seem unstable, most of all where that element is among its competing phases. In our tests, the formation energies of CoSb, Co₂P, Zr₂Co, HfCo₂, FeGe, FeSi and Cr₃Si lay about 0.1 to 0.2 eV per atom above measured ones, but those of Pt's alloys with Cr or Fe (CrPt₃, FePt, FePt₃ and Fe₃Pt) lay about as far below.", "r²SCAN can give a metal moments that are too large, or that the real one lacks, and can choose the wrong order."], "structure": {"cell": {"a": 3.163, "c": 12.676}, "sites": [["Hf", "2g", 0, 0, 0.1338], ["Hf", "2g", 0, 0, 0.3778], ["Mn", "1c", 0.5, 0.5, 0], ["Fe", "1d", 0.5, 0.5, 0.5], ["Fe", "2h", 0.5, 0.5, 0.2541]], "relaxed_in": "r²SCAN", "before_relaxation": {"source": "a calculated one from the Alexandria database", "space_group": "P4/mmm", "cell": {"a": 3.136, "c": 12.567}, "sites": [["Hf", "2g", 0, 0, 0.1245], ["Hf", "2g", 0, 0, 0.3749], ["Mn", "1c", 0.5, 0.5, 0], ["Fe", "1d", 0.5, 0.5, 0.5], ["Fe", "2h", 0.5, 0.5, 0.253]]}}, "values": {"formation_energy_eV_per_atom": -0.1, "energy_above_hull_meV_per_atom": 80, "cohesive_energy_eV_per_atom": 5.43, "band_gap_eV": 0.0, "states_at_fermi_level_per_eV_per_atom": 0.56, "unenhanced_sommerfeld_coefficient_mJ_per_K2_per_mol_of_atoms": 1.33, "density_g_per_cm3": 12.26, "volume_Å3_per_atom": 15.85, "magnetic_order": "ferrimagnetic", "kind_of_order_is_decided_in_this_method": true, "net_moment_μB_per_formula_unit": 1.37, "formation_energy_with_spin_orbit_eV_per_atom": -0.113, "band_gap_with_spin_orbit_eV": 0.0, "states_at_fermi_level_with_spin_orbit_per_eV_per_atom": 0.57, "dimensions_of_bonding": 3, "is_polar": false, "nearest_neighbours_Å": {"Hf–Fe": 2.71, "Hf–Mn": 2.81}, "neighbours": {"Hf1": "4 Fe at 2.71 Å, 4 Mn at 2.81 Å and 6 Hf (1 at 3.09, 4 at 3.16 and 1 at 3.39 Å)", "Hf2": "8 Fe (4 at 2.72 and 4 at 2.73 Å) and 6 Hf (1 at 3.09, 1 at 3.10 and 4 at 3.16 Å)", "Mn": "8 Hf at 2.81 Å, 4 Mn at 3.16 Å and 2 Fe at 3.22 Å", "Fe1": "8 Hf at 2.72 Å and 6 Fe (2 at 3.12 and 4 at 3.16 Å)", "Fe2": "8 Hf (4 at 2.71 and 4 at 2.73 Å), 5 Fe (1 at 3.12 and 4 at 3.16 Å) and 1 Mn at 3.22 Å"}, "lowest_mixture_of_other_formulas": [{"formula": "HfFe2", "space_group": "Fd-3m", "share_of_atoms": 0.562, "formation_energy_eV_per_atom": -0.256, "structure_is_from": "the Materials Project"}, {"formula": "Hf", "share_of_atoms": 0.25}, {"formula": "HfMn2", "space_group": "P6_3/mmc", "share_of_atoms": 0.188, "formation_energy_eV_per_atom": -0.192, "structure_is_from": "the Materials Project"}], "energy_above_that_mixture_meV_per_atom": 80}, "notes_on_the_results": {"notes": ["The formation energy is relative to hcp Hf, antiferromagnetic δ-Mn (lower in r²SCAN than its usual form) and ferromagnetic bcc Fe.", "The relaxed crystal is itself among the listed phases, one from Alexandria."]}, "run_times": {"relaxation_and_ground_state": ["The learned potential PET-OMat, first guess at the structure, which DFT may not use (8 atoms): 10 s on 4 vCPUs (Intel Xeon).", "Our DFT code, r²SCAN single point, 21 runs: from 8 s (8 atoms, 256 k-points, light settings) to 72 s (8 atoms, 784 k-points, spin-polarised) on 4 vCPUs (AMD EPYC), summing to 9.6 min.", "Our DFT code, r²SCAN single point, 3 runs (16 atoms, spin-polarised): from 21 s to 58 s (both of those: 128 k-points, light settings) on 16 vCPUs (AMD EPYC), summing to 2.2 min.", "Our DFT code, r²SCAN relaxation, 6 runs (8 atoms, spin-polarised): from 16 s (256 k-points, 7 steps) to 28 s (256 k-points, 8 steps) on 16 vCPUs (AMD EPYC), summing to 2.2 min.", "Our DFT code, r²SCAN relaxation (8 atoms, 288 k-points, 5 steps): 15 s on 4 vCPUs (AMD EPYC).", "Our DFT code, r²SCAN single point, 8 runs (spin-polarised, light settings): from 46 s to 7.8 min (both of those: 8 atoms, 256 k-points) on 4 vCPUs (AMD EPYC), summing to 18 min.", "Our DFT code, r²SCAN single point (16 atoms, 128 k-points, spin-polarised, light settings): 3.0 min on 16 vCPUs (AMD EPYC).", "Our DFT code, r²SCAN single point with band energies (8 atoms, 676 k-points, bands at 202 k-points, spin-polarised): 30 s on 16 vCPUs (Intel Xeon).", "Our DFT code, r²SCAN single point with density of states (8 atoms, 243 k-points, 1,944-point k-mesh for the density of states, spin-polarised): 9 s on 16 vCPUs (AMD EPYC).", "Our DFT code, r²SCAN+SOC single point with density of states (8 atoms, 243 k-points, 1,944-point k-mesh for the density of states): 41 s on 16 vCPUs (AMD EPYC).", "Together these used 4.2 vCPU-hours."]}}